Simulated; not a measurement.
{"formula": "CoMnAlO4", "space_group": "P4_122", "property": "refractive index and optical absorption", "method": {"name": "r²SCAN+U by independent particles, moved to HSE06's gap, without excitons, local fields, phonons or spin–orbit coupling", "program": "dft", "known_error": "We have no test on magnets, and in our tests on 54 other crystals with direct gaps over 1.2 eV, it missed the refractive index measured below the gap by 3% on average."}, "notes": ["In a magnet one shift for all transitions is crude, and those within an ion's own shell, which colour many such crystals, are missing. Its magnetic order, with its orbitals, has less symmetry than the given structure, and so adds to any difference between polarisations. Domains, or warmth, would average that part out.", "The onsets share the error of HSE06's gap. In our tests on 44 magnetic insulators of 3d metals, HSE06 missed the measured gap, mostly an edge of absorption, by 0.7 eV on average, and was usually too wide.", "The remaining notes are on the crystal's structure and ground state.", "In our tests on oxides, the gap in r²SCAN with a U missed measured ones by 0.5 eV on average, and was about as often too wide as too narrow.", "r²SCAN+U can choose the wrong magnetic order, or give one to a crystal that really has none."], "caution": "Some of these results are doubtful; see the notes after them.", "values": {"refractive_index_at_long_wavelengths": 2.01, "electronic_permittivity": 4.04, "refractive_index_at_589_nm": 2.08, "refractive_index_at_589_nm_by_polarisation": {"across c": 2.15, "along c": 1.92}, "birefringence_at_long_wavelengths": 0.194, "birefringence_at_589_nm": 0.232, "abbe_number": null, "onset_of_direct_absorption_at_1_per_μm_eV": 2.85, "onset_above_band_gap_eV": 0.13, "onset_of_direct_absorption_at_10_per_μm_eV": 3.86, "direct_absorption_at_589_nm_per_μm": 0, "efficiency_of_an_ideal_solar_cell_0.5_μm_thick_by_direct_absorption_percent": 6.3}, "structure": {"cell": {"a": 5.72, "c": 8.679}, "sites": [["Co", "4a", 0, 0.2435, 0], ["Mn", "4b", 0.5, 0.2416, 0], ["Al", "4c", 0.2589, 0.2589, 0.375], ["O", "8d", 0.0003, 0.2617, 0.7425], ["O", "8d", 0.2618, 0.4867, 0.0047]], "relaxed_in": "r²SCAN+U (U = 2.3 eV on Co and 1.7 eV on Mn)", "starting_structure": "a calculated one from the Open Quantum Materials Database"}, "ground_state": {"method": "r²SCAN+U", "program": "dft", "energy_above_hull_meV_per_atom": 83, "magnetic_order": "antiferromagnetic"}, "notes_on_the_results": {"notes": ["Every transition is moved up by 1.13 eV, which makes the least direct gap 2.72 eV, as in HSE06. That is also its band gap.", "The transition across r²SCAN+U's least direct gap is forbidden or nearly so: its Kane energy 2|p|²/m is under 0.01 eV. No transition at that point up to 3.0 eV higher has a mean Kane energy of 1 eV.", "The polarisations' onsets lie close together: their spread, from where one reaches 1 per μm to where all do, is 0.04 eV.", "Up to 10 eV, the mean ε₂, smoothed by 0.1 eV, has peaks of 0.62 at 3.4 eV, 0.89 at 3.9 eV, 3.6 at 7.8 eV and 3.4 at 9.5 eV.", "The mean index rises by 0.0666 from 656 to 486 nm, for an Abbe number of 16.2, which doesn't count, since the crystal absorbs at or near those wavelengths.", "Sunlight (AM1.5G) offers 3.8 mA/cm² above the band gap of 2.72 eV, of which a film 500 nm thick on a mirror, with no reflection at its front, absorbs 2.8. With only the radiative loss of a perfect absorber with that gap, a film's efficiency would be 6.3%.", "The order of its spins splits polarisations that the given structure makes alike, so the spread of the onsets is unsure, and the birefringence may owe something to that order.", "The remaining notes are on the crystal's structure and ground state.", "In rougher runs, whose k-points may differ, another magnetic order lies only 1.5 meV per Co or Mn atom above the one that is given, and has a gap in r²SCAN+U that is about 0.4 eV narrower."]}, "run_times": {"this_property": ["HSE06 single point with band energies (56 atoms, 8 k-points, bands at 4 k-points, spin-polarised): 2.0 min on 32 vCPUs (Intel Xeon).", "r²SCAN+U single point with independent-particle optics (56 atoms, 96 k-points, 48-point k-mesh for the optics, 453 bands, k·p interpolation between the k-points, spin-polarised): 5.7 min on 16 vCPUs (Intel Xeon).", "r²SCAN+U single point with independent-particle optics (56 atoms, 96 k-points, 1 k-point for the optics, 153 empty bands, spin-polarised): 8.2 min on 16 vCPUs (Intel Xeon).", "Together these used 4.7 vCPU-hours."]}}